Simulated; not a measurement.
{"formula": "Pb2OsO5(OH)", "space_group": "Cm", "property": "magnetic ground state among collinear orders", "method": {"name": "r²SCAN", "program": "dft", "known_error": "On insulators without a U in our tests, it told rightly whether a magnet has a net moment or is an antiferromagnet in 124 of 135, missed measured ordered moments by 0.4 μB on average, and gave an order to 9 of 22 that really have none. Its competing phases and elements may have used any of our builds. Put on one zero, their energies agreed within 0.13 meV per atom in nine of ten, but about one magnetic run in fifty ended in another state."}, "notes": ["The moments are spins alone, and a site's is that within a sphere whose radius is about 0.4 of its atom's shortest bond.", "A label such as O3 counts that element's sites, in the structure's order.", "The values with spin–orbit coupling rest on a further run, with no atom moved and the spins started along c. All the others leave it out.", "With spin–orbit coupling a gap in r²SCAN is usually too narrow, so it needn't be nearer the real one than the gap without."], "caution": "Some of these results are doubtful; see the notes after them.", "values": {"magnetic_order": "antiferromagnetic", "kind_of_order_is_decided_in_this_method": true, "net_moment_μB_per_formula_unit": 0.0, "site_moments_μB": {"Os": [0.28, -0.28], "O3": [0.03, -0.03], "O4": [0.06, -0.06], "O5": [0.08, -0.08]}, "with_spin_orbit": {"sizes_of_spin_moments_μB": {"Os": 0.26}}, "without_it_on_the_same_k_points": {"sizes_of_spin_moments_μB": {"Os": 0.28}}, "list_of_orders": [{"order": "spins opposed in half of the Os–Os pairs at 5.24 Å, all at 5.75 Å and 3/4 at 5.94 Å", "energy_meV_per_magnetic_atom": -23}, {"order": "the ground state's order (spins opposed in all of the Os–Os pairs at 5.24 Å, all at 5.75 Å and all at 5.94 Å)", "energy_meV_per_magnetic_atom": -23}, {"order": "spins opposed in none of the Os–Os pairs at 5.24 Å, all at 5.75 Å and half at 5.94 Å", "energy_meV_per_magnetic_atom": -20}, {"order": "spins opposed in all of the Os–Os pairs at 5.24 Å, all at 5.75 Å and none at 5.94 Å", "energy_meV_per_magnetic_atom": -16.3}, {"order": "parallel spins", "energy_meV_per_magnetic_atom": 0}]}, "structure": {"cell": {"a": 7.567, "b": 9.191, "c": 5.213, "beta": 130.7}, "sites": [["Pb", "4b", 0, 0.2042, 0], ["Os", "2a", 0.4647, 0, 0.3871], ["O", "2a", 0.1391, 0, 0.8646], ["O", "2a", 0.2169, 0, 0.3913], ["O", "2a", 0.5686, 0, 0.1719], ["O", "2a", 0.7337, 0, 0.8253], ["O", "4b", 0.4473, 0.2067, 0.3936], ["H", "2a", 0.1585, 0, 0.6968]], "relaxed_in": "r²SCAN", "starting_structure": "a calculated one from the Alexandria database"}, "ground_state": {"method": "r²SCAN", "program": "dft", "energy_above_hull_meV_per_atom": 0}, "notes_on_the_results": {"notes": ["By their coarse meshes of k-points, the list's energies can be several meV off.", "Spins are opposed in all of the Os–Os pairs at 5.21 Å and in all at 5.74 Å.", "This is the lowest state found from eight collinear starts. The list's distances and energies, per Os, are from rougher runs with fewer k-points, on the structure relaxed from parallel spins. With the two compared states relaxed and with the full k-points, this state lies 40 meV per Os below parallel spins. The order that is lowest in the list ends 1.3 meV per Os above this one. The list leaves out further states, from +8.5 up. In the list, the state at 0 is a metal.", "In r²SCAN, a gap as narrow as this crystal's is often half the real one, or less."]}}